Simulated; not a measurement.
{"defect": "a dangling bond on Si, backed by three Si", "passivant": "H", "place": "1.4 Å into the Si from interface 1, Si(001) under nitrided SiO₂", "stack": "nitrided SiO₂ on Si(001)", "series": ["one dangling bond's passivants (at H133, a dangling bond on Si, backed by three Si) in a stack of nitrided SiO₂ on Si(001), by the passivant", "H on the dangling bonds in a stack of nitrided SiO₂ on Si(001)"], "model": "The clean cell has 262 atoms and is 12.2 × 12.2 Å in the plane. It repeats 18 Å of Si and 12 Å of amorphous SiO₂, with no vacuum. In the plane the Si has r²SCAN's lattice constant (a = 5.444 Å). The film is one small, fully bonded network of about 2.3 g/cm³, which stands in for the glass. It has six N atoms near interface 1 and three near interface 2, but its band edges and permittivity are taken as the pure oxide's. The channel's atoms with one, two and three bonds to O or N number 4, 4 and 2 at interface 1, and 4, 6 and 1 at interface 2. The cell is one of 48 networks that were annealed by switching bonds under a model of springs, with five H atoms on chosen sorts of site. The learned potential PET-MAD relaxed the lowest, and r²SCAN chose among eight for a low energy, a clean gap, a small field in the channel and a usual density. The cell was aged until 47 anneals and pushes with PET-MAD proposed nothing that r²SCAN put 0.01 eV lower. r²SCAN then relaxed its atoms and its period. A real interface has many local structures, and this is only one.", "method": "Plane-wave PAW DFT in our DFT code, with waves that fade out about a cutoff of 510 eV and end at 561, the one k-point (¼, ¼, ¼) and 0.01 eV of Gaussian smearing. The meta-GGA r²SCAN and the screened hybrid HSE06 each relaxed all the atoms, at a fixed lattice. The learned potential PET-MAD, which knows no charge, relaxed 11 starts of the bare defect and 13 with the passivant, and proposed their forms. Rough neutral single points, and then the relaxed states' orbitals, suggested which charges could be stable with the Fermi level between about -1.6 and 2.7 eV on HSE06's scale below. No charge past ±4 was tried, nor past ±2 in a cell that differs from the clean one only by an O atom or an added H. r²SCAN relaxed the likeliest forms, and any that were built by rule, with the charge +1, 0 or −1 when bare and 0 with the passivant. In each charge that the passivated one held, it also relaxed any new form among the lowest two that another learned potential found from those forms and 32 or more distortions. HSE06 relaxed the lowest of them, and further starts. Each charge's lowest state was then solved again with a free spin and a search for lower electronic states. A charge counts only if it stays at the defect, and its periodic images are removed by this study's own solution of Komsa and Pasquarello's model for layered dielectrics. The single points are only of the charges that HSE06 holds. So small a cell can't show a shallow level. A layer's band edges are calculated apart, in the same functional on a k-mesh, and lined up by the potential at its inner atoms. They are the bulk material's, and lack a thin layer's confinement, though a monolayer's are those of the lone sheet. A crystal's have r²SCAN's shift from spin–orbit coupling, which nothing else has, and a glass's lie in the tails of its bands. No energy has vibrations or temperature.", "known_errors": "Against 10 measured activation energies of H₂'s reaction with dangling bonds and of the H's loss, with zero-point terms, HSE06 was 0.35 eV off on average (16% of their size). That missed our marks, but beat predicting no change between like cases. The others' mean misses were: HISS 0.36 eV (17%), r²SCAN 0.39 eV (18%). At the Si and Ge of a channel, its barriers counted from H₂ in the gas were on average 0.33 eV too low (21%), and its energies to free an H atom 0.48 eV too high (18%). Some of the measured barriers count from H₂ dissolved in the oxide, which could move that first error by 0.1 eV (6%) either way. Those are all in Si, SiGe, SiC or SiO₂, and no other material's, passivant's or step's energy was checked. r²SCAN's anharmonic X–H stretches were on average 2.6% from 12 measured ones, some of them on free surfaces. That failed our check, as it did no better between like cases than predicting no change. Against 10 measured levels of dangling bonds at Si and SiC under SiO₂, HSE06 was 0.58 eV off on average (28% of the gap). That failed our check, as it did no better between like cases than predicting no change. On Si its +1/0 levels were on average 0.31 eV too low (28%), and its 0/−1 levels 0.13 eV too high (12%). On SiC those of a C adatom over a second-layer C, which may not be the measured centre, were 2.01 eV too high (62%). Against 46 measured levels of main-group defects in bulk crystals, placed in the middle of such stacks' channels, HSE06 gave a value for 43, and was 0.13 eV off on average (7% of the gap). That missed our marks, but beat predicting no change between like cases. Against 24 measured levels of transition metals placed likewise, HSE06 was 0.18 eV off on average (13% of the gap). That passed our check. Against 9 measured levels in insulators, which are less surely assigned, HSE06 gave a value for 7, and was 0.54 eV off on average (8% of the insulator's calculated gap), mostly too low. That missed our marks, but beat predicting no change between like cases. Against 36 measured valence offsets at insulators, HSE06 was 0.73 eV off on average (36% of their size), mostly too low. That missed our marks, but beat predicting no change between like cases. HSE06's isotropic hyperfine couplings were a median of 22% from 9 measured ones. That missed our marks, but beat predicting no change between like cases. A 4×4 k-mesh moved r²SCAN's formation energies of seven defects by up to 0.03 eV (about 1%) in a stack on Si that is 12 Å wide, and a Si vacancy's by 0.18 eV (about 5%) in one of 11 Å. The search for forms had one round unless the method says two, and it can miss a lower one, above all in a glass. After one round, a harder search put some charge over 0.1 eV lower in r²SCAN in 18 of 70 random defects, by 0.55 eV on average (19% of those formation energies) and up to 1.3. After two, a third round did so in 8 of 50 others, by 0.47 eV on average (23% of those formation energies) and up to 1.0. A state with fewer than two unpaired electrons had our DFT code's light search for lower electronic states, and its standard one lowered none of 180 such states. In 139 defects, VASP's r²SCAN levels on the same structures differed by 0.02 eV on average (0.8% of the first layer's HSE06 gap). In 73 cases drawn at random, a wider search from another seed found a passivated form over 0.1 eV lower in r²SCAN for 21, by up to 3.44 eV (74% of its binding energy). In 69 cases, VASP's r²SCAN binding energy on the same structures differed by 0.03 eV on average (0.5%).", "notes": ["The passivated site is the clean stack's own, which was built round this H.", "In each charge the search preferred forms in which the passivant stays as a cap on that atom. One with other bonds can be lower.", "The lone interstitial: In HSE06's charge +1 it brings the new bonds Si70–H263 and Si72–H263. In HSE06's charge −1 it brings the new bond Si72–H263.", "Bare: At a level outside the gap of Si, one of the two charges would in time give its carrier to those bands. It stays at the defect here, since this thin cell's gap is wider or its own atoms hold it.", "With the passivant: No other charge was run, as no form had an orbital at the defect that could take one in that range. This cell can't show a shallow level."], "conventions": "Edges, levels and orbitals count from each functional's own valence edge of Si, where that layer comes nearest to the bare defect, though a lone interstitial inside that layer counts from the edge at its own place. A built-in field makes that edge vary with depth, which moves any energy that changes the charge. A binding energy is what it takes to remove the passivant, and a reaction energy is negative where passivation gives energy off. An energy at an edge or at mid-gap has the Fermi level there in Si, and each defect in its lowest held charge. Atoms keep their numbers in the clean stack, added ones follow those, and z runs across the layers. Each near atom is at its periodic image nearest the defect, so a bond may cross the cell's edge. An IAO charge is an atom's charge in our DFT code's intrinsic atomic orbitals.", "band_edges_eV": {"HSE06": {"Si": {"valence": 0.0, "conduction": 1.13}, "amorphous SiO₂": {"valence": -3.81, "conduction": 3.66}}, "HISS": {"Si": {"valence": 0.0, "conduction": 1.41}, "amorphous SiO₂": {"valence": -4.31, "conduction": 4.23}}, "TASK": {"Si": {"valence": 0.0, "conduction": 1.0}, "amorphous SiO₂": {"valence": -3.62, "conduction": 4.88}}, "r²SCAN": {"Si": {"valence": 0.0, "conduction": 0.76}, "amorphous SiO₂": {"valence": -3.22, "conduction": 3.14}}, "G₀W₀ from HSE06, in the bulk crystal, on HSE06's scale, with no like correction to the defect's levels": {"known_error": "G₀W₀'s edges aren't shown to be better than the hybrids'. It has no vertex terms or vibrations, its gap of Si is 1.41 eV, or 26% over the 1.12 measured at room temperature, and a start from r²SCAN made seven crystals' gaps 6 to 15% narrower.", "Si": {"valence": -0.55, "conduction": 0.86}}}, "binding_energy_eV": {"against a free H atom": {"with both in charge 0": {"HSE06": 3.47, "HISS": 3.52, "r²SCAN": 3.48}, "at the valence edge": {"HSE06": 3.47, "HISS": 3.49, "r²SCAN": 3.48}, "at mid-gap": {"HSE06": 3.47, "HISS": 3.52, "r²SCAN": 3.48}, "at the conduction edge": {"HSE06": 3.16, "HISS": 3.28, "r²SCAN": 3.28}}, "against interstitial H, as found at one place 8.6 Å into the Si": {"at the valence edge, where HSE06 gives that the charge +1": {"HSE06": 2.07, "r²SCAN": 2.21}, "at mid-gap, where HSE06 gives that the charge +1": {"HSE06": 2.63, "r²SCAN": 2.59}, "at the conduction edge, where HSE06 gives that the charge −1": {"HSE06": 2.22, "r²SCAN": 2.4}}}, "reaction_energy_at_mid-gap_eV": {"exchanging atoms with H₂ molecules": {"HSE06": -1.2, "HISS": -1.26, "r²SCAN": -1.14}}, "effect on the gap of Si": {"bare, it has a deep level in the gap; with the passivant, it is neutral across the gap": ["HSE06", "HISS", "r²SCAN"]}, "lowest_held_charges_as_the_Fermi_level_rises_through_that_gap": {"bare": {"HSE06": ["0", "−1"], "HISS": ["+1", "0", "−1"], "TASK": ["0", "−1"], "r²SCAN": ["0", "−1"]}, "passivated": {"HSE06": ["0"], "HISS": ["0"], "r²SCAN": ["0"]}}, "charge_transition_levels_eV": {"bare": {"+1/0": {"HSE06": -0.08, "HISS": 0.03, "TASK": -0.47, "r²SCAN": -0.33}, "0/−1": {"HSE06": 0.82, "HISS": 1.16, "TASK": 0.53, "r²SCAN": 0.56}}, "passivated": "No deep level was found."}, "agreement_of_the_functionals": {"spread_of_the_binding_energy_at_mid-gap": "0.05 eV, or 1% of HSE06's binding energy", "all_give_the_reaction_with_the_elements_one_sign": true, "all_give_one_effect_on_the_gap": true}, "bare_at_mid-gap_in_HSE06": [{"charge": "0", "net_spin_moment_mu_B": 1, "atoms": [{"atom": "Si124", "bonds_angstrom": {"Si118": 2.326, "Si113": 2.342, "Si127": 2.378}, "bond_angles_degrees": [102.5, 109.3, 110.7], "iao_charge": -0.03, "iao_charge_in_the_clean_stack": 0.07}], "largest_move_of_a_host_atom_angstrom": {"within 5 Å": 0.06, "beyond": 0.01}, "hirshfeld_spins": {"Si124": 0.58}, "hyperfine_couplings_MHz": [{"atom": "Si124", "isotope": "Si-29", "isotropic": -311.6, "principal_values": [-449.4, -243.3, -242.0]}, {"atom": "Si108", "isotope": "Si-29", "isotropic": -39.0, "principal_values": [-47.6, -35.1, -34.2]}, {"atom": "Si103", "isotope": "Si-29", "isotropic": -30.9, "principal_values": [-37.3, -28.4, -27.0]}, {"atom": "Si127", "isotope": "Si-29", "isotropic": -10.2, "principal_values": [-18.8, -6.7, -5.0]}], "localised_orbitals": [{"eV": -0.37, "spin": "up", "filling": 1.0, "share_on_the_near_atoms": 0.47, "largest_shares": {"Si124": 0.22, "Si103": 0.04, "Si113": 0.04, "Si118": 0.04}}, {"eV": 1.16, "spin": "down", "filling": 0.0, "share_on_the_near_atoms": 0.72, "largest_shares": {"Si124": 0.4}}], "included_correction_for_periodic_images_eV": 0.0}], "passivated_in_HSE06": [{"charge": "0", "net_spin_moment_mu_B": 0, "atoms": [{"atom": "Si124", "bonds_angstrom": {"H133": 1.486, "Si118": 2.341, "Si113": 2.353, "Si127": 2.392}, "bond_angles_degrees": [101.0, 107.8, 109.2, 111.4, 113.0, 113.7], "iao_charge": 0.07, "iao_charge_in_the_clean_stack": 0.07}, {"atom": "H133", "bonds_angstrom": {"Si124": 1.486}, "iao_charge": -0.05, "iao_charge_in_the_clean_stack": -0.05}], "distances_across_the_defect_angstrom": {"Si124–H133": 1.49}, "largest_move_of_a_host_atom_angstrom": {"within 5 Å": 0.0, "beyond": 0.0}, "included_correction_for_periodic_images_eV": 0.0, "near_atoms_angstrom": {"Si124": [0.09, -0.28, -0.68], "H133": [-0.09, 0.28, 0.68], "Si118": [1.74, 0.8, -1.94], "Si113": [-1.91, -0.33, -1.92], "Si127": [0.96, -2.51, -0.61], "O228": [2.53, -0.45, 1.99], "O218": [1.24, 1.74, 2.58], "N138": [1.52, -2.92, 1.05], "Si174": [2.71, 1.15, 2.21], "O212": [-3.35, -1.58, 0.7], "O240": [3.36, 1.66, 0.81], "Si129": [3.69, 0.85, -0.63], "Si123": [-3.81, -0.64, -0.56], "Si157": [2.81, -2.05, 1.79], "O234": [-1.44, 3.62, 0.92], "Si103": [-1.4, -2.17, -3.26], "Si108": [2.29, -0.89, -3.45], "Si116": [-0.71, -3.84, -1.74], "Si117": [2.86, -2.59, -2.0]}}], "hydrogen's_vibrations_in_r²SCAN": {"charge": "0", "stretches_with_only_that_bond's_atoms_moving_per_cm": [{"bond": "Si124–H133", "length_angstrom": 1.487, "with_H": {"harmonic": 2196, "anharmonic_fundamental": 2129}, "with_D": {"harmonic": 1580, "anharmonic_fundamental": 1545}}], "harmonic_modes_of_its_H_with_all_other_atoms_held_per_cm": [575, 630, 2161], "their_zero_point_energy_eV": {"H": 0.209, "D": 0.148}}, "run_times": ["r²SCAN relaxation in our DFT code, 43 runs (261 to 263 atoms): 54 to 622 s each on 16 vCPUs (AMD EPYC, AMD EPYC 9755, AMD EPYC 9R45, Intel Xeon, Intel Xeon 6975P-C, Intel Xeon Platinum 8259CL, Intel Xeon Platinum 8375C).", "search of the defect's forms with the learned potential PET-MAD, 4 runs (261 to 263 atoms): 178 to 409 s each on 16 vCPUs (AMD EPYC, Intel Xeon).", "r²SCAN single point with a search for lower states in our DFT code, 8 runs (261 to 263 atoms): 115 to 576 s each on 16 vCPUs (AMD EPYC, AMD EPYC 9755, Intel Xeon 6975P-C).", "r²SCAN rough single points on the proposed forms in our DFT code, 7 runs (261 to 263 atoms): 28 to 316 s each on 16 vCPUs (AMD EPYC, Intel Xeon).", "HSE06 relaxation in our DFT code, 4 runs (261 to 262 atoms): 18 to 24 s each on one H200.", "HSE06 single point with a search for lower states in our DFT code, 4 runs (261 to 262 atoms): 33 to 38 s each on one H200.", "HISS single point with a search for lower states in our DFT code, 4 runs (261 to 262 atoms): 50 to 76 s each on one H200.", "TASK single point with a search for lower states in our DFT code, 4 runs (261 to 262 atoms): 108 to 199 s each on 16 vCPUs (AMD EPYC).", "relaxations with a learned potential, and not DFT, 7 runs (262 to 263 atoms): 4 to 13 s each on one shared H100.", "HSE06 relaxation in our DFT code, 5 runs (262 to 263 atoms): 474 to 1,017 s each on 16 vCPUs (Intel Xeon, Intel Xeon 6975P-C, Intel Xeon Platinum 8259CL).", "HSE06 single point with a search for lower states in our DFT code, 4 runs (262 to 263 atoms): 646 to 1,998 s each on 32 vCPUs (AMD EPYC, Intel Xeon).", "HISS single point with a search for lower states in our DFT code (262 atoms): 1,178 s on 32 vCPUs (AMD EPYC 9755).", "r²SCAN displacements of hydrogen in our DFT code (262 atoms): 783 s on 16 vCPUs (AMD EPYC 9755)."]}